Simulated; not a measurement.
{"formula": "Sc4RhPd2Ag", "space_group": "R-3m", "property": "relaxed structure and formation energy", "method": {"name": "r²SCAN", "program": "dft", "known_error": "On alloys and other crystals with few anions or none in our tests, it missed measured formation enthalpies by 0.05 eV per atom and volumes by 1.5% on average. Its competing phases and elements may have used any of our builds. Put on one zero, their energies agreed within 0.13 meV per atom in nine of ten, but about one magnetic run in fifty ended in another state."}, "notes": ["A learned potential took the relaxation's first steps, and DFT finished it. No distortion of lower symmetry was looked for, except any that an order of spins or orbitals brings, so the crystal may be unstable against one.", "The hull is built from a list of measured and predicted phases of these elements, in the same method. Most of those were relaxed by a learned potential and then loosely by DFT, which in a few left the potential's cell as it was.", "In our tests the cohesive energies of 22 transition metals missed by 0.4 eV per atom on average, and a compound carries its elements' errors in proportion.", "The states at the Fermi level are averaged over about 0.1 eV.", "A label such as Sc1 counts that element's sites, in the structure's order.", "Our list of phases has no other structure of this formula, so none was compared."], "structure": {"cell": {"a": 4.667, "c": 22.96}, "sites": [["Sc", "6c", 0, 0, 0.1202], ["Sc", "6c", 0, 0, 0.3714], ["Rh", "3a", 0, 0, 0], ["Pd", "6c", 0, 0, 0.2506], ["Ag", "3b", 0, 0, 0.5]], "relaxed_in": "r²SCAN", "before_relaxation": {"source": "a calculated one from the Alexandria database", "space_group": "R-3m", "cell": {"a": 4.692, "c": 23.081}, "sites": [["Sc", "6c", 0, 0, 0.1202], ["Sc", "6c", 0, 0, 0.3714], ["Rh", "3a", 0, 0, 0], ["Pd", "6c", 0, 0, 0.2503], ["Ag", "3b", 0, 0, 0.5]]}}, "values": {"formation_energy_eV_per_atom": -0.781, "energy_above_hull_meV_per_atom": 8, "cohesive_energy_eV_per_atom": 4.86, "band_gap_eV": 0.0, "states_at_fermi_level_per_eV_per_atom": 0.54, "unenhanced_sommerfeld_coefficient_mJ_per_K2_per_mol_of_atoms": 1.27, "density_g_per_cm3": 6.94, "volume_Å3_per_atom": 18.05, "magnetic_order": "none", "dimensions_of_bonding": 3, "is_polar": false, "nearest_neighbours_Å": {"Sc–Rh": 2.76, "Sc–Pd": 2.77, "Sc–Ag": 2.9}, "neighbours": {"Sc1": "1 Rh at 2.76 Å, 4 Pd (3 at 2.83 and 1 at 2.99 Å), 3 Ag at 2.90 Å and 6 Sc (3 at 3.29 and 3 at 3.44 Å)", "Sc2": "4 Pd (1 at 2.77 and 3 at 2.88 Å), 3 Rh at 2.83 Å, 1 Ag at 2.95 Å and 6 Sc (3 at 3.21 and 3 at 3.29 Å)", "Rh": "8 Sc (2 at 2.76 and 6 at 2.83 Å) and 6 Pd at 3.30 Å", "Pd": "8 Sc at 2.77 to 2.99 Å, 3 Rh at 3.30 Å and 3 Ag at 3.31 Å", "Ag": "8 Sc (6 at 2.90 and 2 at 2.95 Å) and 6 Pd at 3.31 Å"}, "lowest_mixture_of_other_formulas": [{"formula": "Sc4Pd3Ag", "space_group": "P4/mmm", "share_of_atoms": 0.5, "formation_energy_eV_per_atom": -0.748, "structure_is_by_analogy": true}, {"formula": "Sc5Rh4Ag", "space_group": "P4/mmm", "share_of_atoms": 0.312, "formation_energy_eV_per_atom": -0.912, "structure_is_from": "OQMD"}, {"formula": "Sc3Pd2Ag", "space_group": "P4/mmm", "share_of_atoms": 0.188, "formation_energy_eV_per_atom": -0.695, "structure_is_by_analogy": true}], "energy_above_that_mixture_meV_per_atom": 8}, "notes_on_the_results": {"notes": ["The formation energy is relative to hcp Sc (ferromagnetic in r²SCAN, unlike the real metal; the moments lower that metal by about 40 meV per Sc atom), fcc Rh, fcc Pd (ferromagnetic in r²SCAN, unlike the real metal; the moments lower that metal by about 10 meV per Pd atom) and fcc Ag.", "No lower state came from starting with parallel spins."]}, "run_times": {"relaxation_and_ground_state": ["The learned potential PET-MAD, first guess at the structure, which DFT may not use (8 atoms): 14 s on 4 vCPUs (Intel Xeon).", "r²SCAN single point, 5 runs (8 atoms): from 9 s (256 k-points, light settings) to 20 s (784 k-points) on 4 vCPUs (AMD EPYC), summing to 72 s.", "r²SCAN relaxation (8 atoms, 256 k-points, 4 steps): 17 s on 4 vCPUs (AMD EPYC).", "r²SCAN single point with band energies (8 atoms, 338 k-points, bands at 154 k-points): 28 s on 4 vCPUs (AMD EPYC).", "Together these used 8.7 vCPU-minutes."]}}